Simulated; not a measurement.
{"formula": "Zr2Cr2Si2C", "space_group": "C2/m", "property": "relaxed structure and formation energy", "method": {"name": "r²SCAN", "program": "dft", "known_error": "On magnetic metals in our tests, it missed measured formation enthalpies by 0.08 eV per atom and volumes by 2% on average. Its competing phases and elements may have used any of our builds. Put on one zero, their energies agreed within 0.13 meV per atom in nine of ten, but about one magnetic run in fifty ended in another state."}, "notes": ["A learned potential took the relaxation's first steps, and DFT finished it. No distortion of lower symmetry was looked for, except any that an order of spins or orbitals brings, so the crystal may be unstable against one.", "The hull is built from a list of measured and predicted phases of these elements, in the same method. Most of those were relaxed by a learned potential and then loosely by DFT, which in a few left the potential's cell as it was.", "In our tests the cohesive energies of 22 transition metals missed by 0.4 eV per atom on average, and a compound carries its elements' errors in proportion.", "The states at the Fermi level are averaged over about 0.1 eV.", "Our list of phases has no other structure of this formula, so none was compared.", "r²SCAN puts the magnetic metals Cr, Fe and Co too low in energy beside many of their compounds, so one that has been made can seem unstable, most of all where that element is among its competing phases. In our tests, the formation energies of CoSb, Co₂P, Zr₂Co, HfCo₂, FeGe, FeSi and Cr₃Si lay about 0.1 to 0.2 eV per atom above measured ones, but those of Pt's alloys with Cr or Fe (CrPt₃, FePt, FePt₃ and Fe₃Pt) lay about as far below.", "r²SCAN can give a metal moments that are too large, or that the real one lacks, and can choose the wrong order."], "structure": {"cell": {"a": 10.231, "b": 3.652, "c": 6.574, "beta": 124.7}, "sites": [["Zr", "4i", 0.4308, 0, 0.7061], ["Cr", "4i", 0.2086, 0, 0.0858], ["Si", "4i", 0.1393, 0, 0.6652], ["C", "2a", 0, 0, 0]], "relaxed_in": "r²SCAN", "before_relaxation": {"source": "a calculated one from the Alexandria database", "space_group": "C2/m", "cell": {"a": 10.28, "b": 3.597, "c": 6.59, "beta": 124.34}, "sites": [["Zr", "4i", 0.4313, 0, 0.7073], ["Cr", "4i", 0.2076, 0, 0.0828], ["Si", "4i", 0.1397, 0, 0.6653], ["C", "2a", 0, 0, 0]]}}, "values": {"formation_energy_eV_per_atom": -0.584, "energy_above_hull_meV_per_atom": 68, "cohesive_energy_eV_per_atom": 5.63, "band_gap_eV": 0.0, "states_at_fermi_level_per_eV_per_atom": 0.42, "unenhanced_sommerfeld_coefficient_mJ_per_K2_per_mol_of_atoms": 1.0, "density_g_per_cm3": 5.83, "volume_Å3_per_atom": 14.42, "magnetic_order": "antiferromagnetic", "kind_of_order_is_decided_in_this_method": true, "net_moment_μB_per_formula_unit": 0.0, "dimensions_of_bonding": 3, "is_polar": false, "nearest_neighbours_Å": {"Cr–C": 1.87, "Cr–Si": 2.35, "Zr–C": 2.45}, "neighbours": {"Zr": "2 C at 2.45 Å (96° apart), 5 Si (2 at 2.80, 1 at 2.84 and 2 at 2.93 Å), 6 Cr at 3.08 to 3.35 Å and 6 Zr at 3.27 to 3.70 Å", "Cr": "1 C at 1.87 Å, 3 Si (2 at 2.35 and 1 at 2.43 Å), 2 Cr at 2.53 Å and 6 Zr at 3.08 to 3.35 Å", "Si": "3 Cr (2 at 2.35 and 1 at 2.43 Å), 1 Si at 2.41 Å and 5 Zr (2 at 2.80, 1 at 2.84 and 2 at 2.93 Å)", "C": "2 Cr at 1.87 Å (180° apart) and 4 Zr at 2.45 Å [CCr₂Zr₄ octahedron, angles 84 to 96°]"}, "lowest_mixture_of_other_formulas": [{"formula": "ZrC", "space_group": "Fm-3m", "share_of_atoms": 0.286, "formation_energy_eV_per_atom": -1.003, "structure_is_from": "the Materials Project"}, {"formula": "Cr5Si3", "space_group": "P6_3/mcm", "share_of_atoms": 0.286, "formation_energy_eV_per_atom": -0.216, "structure_is_by_analogy": true}, {"formula": "ZrSi", "space_group": "Cmcm", "share_of_atoms": 0.286, "formation_energy_eV_per_atom": -0.98, "structure_is_from": "the Materials Project"}, {"formula": "Cr3Si", "space_group": "Pm-3n", "share_of_atoms": 0.143, "formation_energy_eV_per_atom": -0.161, "structure_is_from": "the Materials Project"}], "energy_above_that_mixture_meV_per_atom": 68}, "notes_on_the_results": {"notes": ["The formation energy is relative to ω-Zr (lower in r²SCAN than its usual form), antiferromagnetic bcc Cr, diamond Si and graphite.", "The Cr₅Si₃ in the mixture lies 29 meV per atom below a measured form, which is in space group I4/mcm (COD 1527284)."]}, "run_times": {"relaxation_and_ground_state": ["The learned potential PET-OMat, first guess at the structure, which DFT may not use (7 atoms): 9 s on 4 vCPUs (AMD EPYC).", "r²SCAN single point, 3 runs (7 atoms): from 10 s to 10 s (both of those: 108 k-points, spin-polarised) on 4 vCPUs (AMD EPYC), summing to 30 s.", "r²SCAN single point, 34 runs (spin-polarised): from 8 s (7 atoms, 450 k-points, light settings) to 32 s (14 atoms, 270 k-points, light settings) on 16 vCPUs, summing to 8.2 min.", "r²SCAN relaxation, 9 runs (spin-polarised): from 18 s (7 atoms, 400 k-points, 7 steps) to 34 s (14 atoms, 180 k-points, 9 steps) on 16 vCPUs (AMD EPYC), summing to 3.5 min.", "r²SCAN single point, 3 runs (14 atoms, spin-polarised, light settings): from 34 s (270 k-points) to 69 s (240 k-points) on 16 vCPUs (AMD EPYC), summing to 2.9 min.", "r²SCAN single point with band energies (14 atoms, 540 k-points, bands at 327 k-points, spin-polarised): 62 s on 16 vCPUs (Intel Xeon).", "Together these used 4.2 vCPU-hours."]}}